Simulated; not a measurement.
{"formula": "Pt3In", "space_group": "Pm-3m", "property": "plasma frequency and Fermi velocity", "method": {"name": "r²SCAN", "program": "The DFT code and BoltzTraP2 26.3.1", "known_error": "In our tests on 28 metals, its plasma frequencies missed the measured ones by 13% in the median and were mostly too high, most of all in the magnets Fe and FeSn, at 1.7 and 2.6 times the measured."}, "notes": ["BoltzTraP2 interpolated the bands from 140 irreducible k-points. The sums over the Fermi surface are at 300 K, without spin–orbit coupling. The plasma frequency is Drude's, unscreened. All electrons are taken to have one mean free path λ, which isn't calculated. Correlations that make electrons heavier are left out."], "caution": "The crystal's structure or ground state is in some doubt; see the notes after the results.", "structure": {"cell": {"a": 4.014}, "sites": [["Pt", "3c", 0, 0.5, 0.5], ["In", "1a", 0, 0, 0]], "relaxed_in": "r²SCAN", "starting_structure": "a measured one from the Crystallography Open Database"}, "values": {"plasma_frequency_eV": 4.9, "rms_fermi_velocity_1e5_m_per_s": 4.34, "resistivity_times_mean_free_path_1e-16_ohm_m2": 9.76}, "ground_state": {"method": "r²SCAN", "program": "dft", "energy_above_hull_meV_per_atom": 0, "magnetic_order": "none"}, "notes_on_the_results": {"notes": ["The remaining notes are on the crystal's structure and ground state.", "Learned potentials relaxed some other structures of this formula and put them higher, and DFT didn't calculate them, so one may still be lower."]}, "run_times": {"this_property": ["r²SCAN single point with band energies, 3 runs (4 atoms, 686 k-points): from 9 s (bands at 55 k-points) to 15 s (bands at 320 k-points) on 4 vCPUs (Intel Xeon), summing to 36 s.", "BoltzTraP2, band interpolation and Boltzmann transport, 2 runs (4 atoms, 7 bands): 9 s (55 irreducible k-points) and 12 s (140 irreducible k-points) on 4 vCPUs (AMD EPYC).", "Together these used 3.8 vCPU-minutes."]}}